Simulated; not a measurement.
{"material": "P6₃/mmc Tm(0001) on I4/mmm MoSi₂(110)", "family": "joints between two conductors", "design": {"substrate": "MoSi2", "film": "Tm", "fit": 1}, "method": "One abrupt interface between two stoichiometric slabs in vacuum, at 0 K, with the film strained to the substrate. Indices are on the axes of each space group's standard setting. Each crystal was relaxed beforehand in r²SCAN+rVV10 in VASP. The learned potential PET-MAD ranked its faces and endings, and with D3 chose the arrangement, and but for magnetic metals and some other magnets set the film's thinning and inner displacements and each slab's far face, which DFT holds as they are. r²SCAN+rVV10 in our DFT code (PAW, 480 eV, dipole correction) relaxed up to 6 Å on each side of the interface, and the same atoms of each slab alone, for up to three pairs of endings. The values are those of the pair with the highest work of separation less the cost of its two cuts, which is the potential's less what the bare slabs gain in DFT.", "check_against_measurements": {"summary": "The works were compared with published values for 30 pairs. The 6 pairs of solid elements, whose values rest on estimated surface energies, were 0.27 J/m² off (root mean square), but the 24 of a metal on a carbide, nitride or boride, mostly measured as liquid drops and then raised by 28% (the median by which the solid metals' calculated surface energies exceed their liquids' measured surface tensions), were 1.3 J/m² too high on average, and their differences hardly beat predicting none (1.15 against 1.26 J/m²). The work functions of 41 faces, nearly all of elements, were 0.31 eV off, and 0.11 eV too low on average. Works between other compounds, and the distance, are unchecked. About a fifth of the library was added after this comparison: most of its magnets, ordered alloys and semimetals, every crystal of over 24 atoms, and those with Pr, Nd or a noble gas.", "properties": {"work of separation": {"bar": "missed, with an error in a change of 1.18 J/m², against a bar of 0.45 and 1.44 for predicting no change", "least_change_taken_as_resolved": "1.45 J/m²"}, "contact potential": {"bar": "missed, with an error in a change of 0.41 eV, against a bar of 0.30 and 0.82 for predicting no change", "least_change_taken_as_resolved": "0.45 eV"}}}, "known_limit": "Where our DFT code holds a lanthanide's 4f shell in the core, it uses pslibrary's PAW files with an added f projector. That projector was set by agreement with VASP, so a repeat in VASP isn't wholly independent.", "warnings": ["The 4f electrons of Tm are held in the core, as for a trivalent atom, by pslibrary's PAW files with an added f projector that was set by agreement with VASP.", "Nothing tests how far the two crystals would react in time, or whether this interface could be grown. Other faces, endings or oxygen contents can give very different values."], "substrate": {"formula": "MoSi2", "space_group": "I4/mmm", "lattice_lengths_A": [3.198, 3.198, 7.817], "face": "(110)", "cells_in_the_ending": 1, "outer_planes_before_relaxing": "MoSi₂, MoSi₂ at 2.3 Å", "on_the_relaxed_bare_face": "each element's outermost atom lies at a depth of 0.0 Å for Si and 0.1 Å for Mo", "bare_work_function_eV": 4.17}, "film": {"formula": "Tm", "space_group": "P6_3/mmc", "lattice_lengths_A": [3.548, 3.548, 5.491], "face": "(0001)", "cells_in_the_ending": 1, "outer_planes_before_relaxing": "Tm, Tm at 2.7 Å", "note": "The lattice lengths are the unstrained crystal's, and the bare levels the strained film's.", "bare_work_function_eV": 3.6}, "fit": "7 cells of Tm(0001) on 4 of MoSi₂(110), with [1-540] along [1-11], in 70.7 Å² and 107 atoms; the film is strained by −3.6% and −3.8% in the plane and +3.4% along its normal", "values": {"work_of_separation_J_per_m2": 3.62, "shortest_distance_across_A": 2.72, "contact_potential_eV": -0.57}, "standard_errors": {}, "definitions": {"work_of_separation_J_per_m2": "The energy to part the interface into two relaxed slabs, with the film still strained.", "shortest_distance_across_A": "The shortest distance between an atom of the substrate and one of the film.", "contact_potential_eV": "The film's work function less the substrate's, on the bare faces that join."}, "search": ["the learned potential PET-MAD, with D3's dispersion, relaxed 32 placings, and has a work of separation of 3.41 J/m² for this one", "MoSi₂ ends, before relaxing and in one cell of its face, in MoSi₂, MoSi₂ at 2.3 Å", "Tm ends, before relaxing and in one cell of its face, in Tm, Tm at 2.7 Å", "the potential has no spin, and was given Y in place of Tm"], "other_endings": [], "bonding": "shortest distance across 2.72 Å (Tm–Si, the film's atom first); contacts within 1.17 times their covalent radii and 0.7 Å of both atoms' shortest: Tm–Si 17.0 per nm² at 2.72–2.99 Å, Tm–Mo 9.9 per nm² at 2.92–3.11 Å", "structure": {"cell_A": [[9.031, 0.0, 0.0], [-4.502, 7.829, 0.0], [0.0, 0.0, 40.32]], "symbols": "Mo Si Si Mo Si Si Mo Si Si Mo Si Si Mo Si Si Mo Si Si Mo Si Si Mo Si Si Mo Si Si Mo Si Si Mo Si Si Mo Si Si Mo Si Si Mo Si Si Mo Si Si Mo Si Si Mo Si Si Mo Si Si Mo Si Si Mo Si Si Mo Si Si Mo Si Si Mo Si Si Mo Si Si Tm Tm Tm Tm Tm Tm Tm Tm Tm Tm Tm Tm Tm Tm Tm Tm Tm Tm Tm Tm Tm Tm Tm Tm Tm Tm Tm Tm Tm Tm Tm Tm Tm Tm Tm", "substrate_atoms": 72, "positions_from_the_learned_potential_A": [[1.14, 1.96, 7.41], [-1.14, 3.28, 7.33], [3.41, 0.65, 7.33], [0.0, 0.0, 9.6], [2.25, 1.31, 9.56], [0.02, 2.61, 9.56], [1.13, 1.96, 11.82], [-1.13, 3.27, 11.82], [3.4, 0.65, 11.82], [9.03, 0.0, 14.06], [2.25, 1.31, 14.07], [0.02, 2.6, 14.07], [1.13, 1.95, 16.33], [-1.13, 3.26, 16.32], [3.38, 0.66, 16.36], [4.51, 7.8, 18.53], [2.21, 1.3, 18.75], [0.03, 2.66, 18.52], [-1.11, 5.88, 7.41], [-3.39, 7.19, 7.33], [1.16, 4.56, 7.33], [-2.25, 3.92, 9.6], [0.0, 5.23, 9.56], [-2.24, 6.52, 9.56], [-1.12, 5.87, 11.82], [-3.38, 7.18, 11.82], [1.15, 4.56, 11.82], [6.78, 3.91, 14.07], [0.0, 5.22, 14.05], [-2.24, 6.52, 14.05], [-1.12, 5.88, 16.27], [-3.41, 7.2, 16.29], [1.17, 4.55, 16.31], [-2.22, 3.94, 18.52], [-0.02, 5.27, 18.41], [-2.28, 6.52, 18.39], [5.65, 1.96, 7.41], [3.38, 3.28, 7.33], [7.92, 0.65, 7.33], [4.52, 0.0, 9.6], [6.77, 1.31, 9.56], [4.53, 2.61, 9.56], [5.65, 1.96, 11.82], [3.38, 3.27, 11.82], [7.91, 0.65, 11.82], [4.52, 0.0, 14.07], [6.76, 1.31, 14.07], [4.53, 2.6, 14.07], [5.65, 1.96, 16.33], [3.38, 3.26, 16.35], [7.91, 0.64, 16.34], [-0.0, 7.82, 18.53], [6.81, 1.32, 18.53], [4.59, 2.57, 18.57], [3.4, 5.88, 7.41], [1.13, 7.19, 7.33], [5.67, 4.56, 7.33], [2.27, 3.92, 9.6], [4.52, 5.23, 9.56], [2.28, 6.52, 9.56], [3.4, 5.87, 11.82], [1.13, 7.18, 11.82], [5.66, 4.56, 11.82], [2.27, 3.91, 14.07], [4.51, 5.23, 14.07], [2.28, 6.52, 14.07], [3.39, 5.87, 16.32], [1.15, 7.18, 16.35], [5.66, 4.56, 16.32], [2.27, 3.9, 18.52], [4.51, 5.18, 18.49], [2.28, 6.48, 18.77], [0.18, 1.52, 32.99], [-3.69, 7.49, 30.11], [0.18, 1.54, 27.12], [-3.67, 7.5, 24.12], [0.23, 1.6, 21.14], [6.63, 3.76, 32.99], [7.27, 1.9, 30.11], [6.63, 3.77, 27.12], [7.29, 1.88, 24.16], [6.58, 3.73, 21.44], [5.98, 0.41, 32.99], [2.11, 6.37, 30.11], [5.98, 0.42, 27.12], [2.11, 6.37, 24.13], [6.08, 0.4, 21.15], [4.05, 6.0, 32.99], [4.69, 4.14, 30.11], [4.05, 6.01, 27.12], [4.68, 4.13, 24.18], [4.01, 5.97, 21.18], [3.4, 2.64, 32.99], [4.04, 0.78, 30.11], [3.4, 2.65, 27.12], [4.04, 0.79, 24.12], [3.4, 2.58, 21.15], [-1.75, 7.12, 32.99], [-1.11, 5.26, 30.11], [-1.75, 7.13, 27.12], [-1.1, 5.27, 24.14], [-1.8, 7.13, 21.08], [0.83, 4.88, 32.99], [1.46, 3.02, 30.11], [0.83, 4.89, 27.12], [1.46, 3.03, 24.13], [0.79, 4.94, 21.04]], "relaxed_positions_A": [[1.14, 1.96, 7.41], [-1.14, 3.28, 7.33], [3.41, 0.65, 7.33], [0.0, 0.0, 9.6], [2.25, 1.31, 9.56], [0.02, 2.61, 9.56], [1.13, 1.96, 11.82], [-1.13, 3.27, 11.82], [3.4, 0.65, 11.82], [9.02, -0.01, 14.08], [2.25, 1.3, 14.09], [0.01, 2.59, 14.09], [1.12, 1.93, 16.33], [-1.14, 3.25, 16.33], [3.37, 0.64, 16.39], [4.51, 7.8, 18.57], [2.21, 1.28, 18.83], [0.03, 2.66, 18.53], [-1.11, 5.88, 7.41], [-3.39, 7.19, 7.33], [1.16, 4.56, 7.33], [-2.25, 3.92, 9.6], [0.0, 5.23, 9.56], [-2.24, 6.52, 9.56], [-1.12, 5.87, 11.82], [-3.38, 7.18, 11.82], [1.15, 4.56, 11.82], [6.78, 3.91, 14.07], [-0.0, 5.22, 14.08], [-2.24, 6.52, 14.08], [-1.13, 5.86, 16.31], [-3.4, 7.17, 16.34], [1.16, 4.55, 16.34], [-2.26, 3.9, 18.57], [-0.07, 5.27, 18.49], [-2.33, 6.48, 18.5], [5.65, 1.96, 7.41], [3.38, 3.28, 7.33], [7.92, 0.65, 7.33], [4.52, 0.0, 9.6], [6.77, 1.31, 9.56], [4.53, 2.61, 9.56], [5.65, 1.96, 11.82], [3.38, 3.27, 11.82], [7.91, 0.65, 11.82], [4.51, -0.01, 14.08], [6.76, 1.3, 14.08], [4.52, 2.6, 14.08], [5.64, 1.95, 16.32], [3.36, 3.25, 16.35], [7.91, 0.62, 16.35], [-0.01, 7.81, 18.56], [6.84, 1.32, 18.52], [4.57, 2.53, 18.52], [3.4, 5.88, 7.41], [1.13, 7.19, 7.33], [5.67, 4.56, 7.33], [2.27, 3.92, 9.6], [4.52, 5.23, 9.56], [2.28, 6.52, 9.56], [3.4, 5.87, 11.82], [1.13, 7.18, 11.82], [5.66, 4.56, 11.82], [2.26, 3.91, 14.07], [4.5, 5.22, 14.09], [2.27, 6.51, 14.09], [3.39, 5.87, 16.32], [1.14, 7.17, 16.4], [5.65, 4.55, 16.34], [2.25, 3.89, 18.54], [4.47, 5.14, 18.54], [2.27, 6.5, 18.84], [0.23, 1.6, 32.63], [-3.64, 7.56, 29.75], [0.23, 1.61, 26.77], [-3.6, 7.57, 24.02], [0.3, 1.65, 21.11], [6.69, 3.83, 32.63], [7.32, 1.97, 29.75], [6.68, 3.84, 26.77], [7.36, 1.95, 24.04], [6.71, 3.87, 21.5], [6.03, 0.48, 32.63], [2.17, 6.45, 29.75], [6.03, 0.49, 26.77], [2.2, 6.46, 24.02], [6.11, 0.5, 21.07], [4.11, 6.07, 32.63], [4.74, 4.21, 29.75], [4.11, 6.08, 26.77], [4.76, 4.23, 24.04], [4.09, 6.1, 21.14], [3.46, 2.72, 32.63], [4.09, 0.85, 29.75], [3.46, 2.73, 26.77], [4.12, 0.89, 24.01], [3.5, 2.72, 21.04], [-1.69, 7.19, 32.63], [-1.06, 5.33, 29.75], [-1.7, 7.2, 26.77], [-0.98, 5.37, 24.03], [-1.7, 7.26, 21.07], [0.88, 4.95, 32.63], [1.52, 3.09, 29.75], [0.88, 4.96, 26.77], [1.55, 3.12, 23.99], [0.9, 5.03, 21.02]], "largest_force_eV_per_A": 0.052}, "run_times": ["structure search with the learned potential PET-MAD and D3 (107 atoms): 96 s on 16 vCPUs (AMD EPYC).", "r²SCAN+rVV10 relaxation of a slab in our DFT code, 3 runs (35 to 107 atoms): 35 to 219 s each on 16 vCPUs (Intel Xeon).", "r²SCAN+rVV10 single point of a slab in our DFT code, 3 runs (35 to 107 atoms): 41 to 220 s each on 16 vCPUs (Intel Xeon)."]}